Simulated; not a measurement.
{"series": "Capture at the (-1/-2) level of Mg_Ga in zinc-blende GaAs, alone and with a neighbouring defect", "what_changes": "the neighbour", "about": "These values are gathered from the members' own records, and the series may have further members that aren't given here. A pair of members is compared in the methods that have both. The methods disagree on it if two put it in opposite orders, each by more than any stated margin, and it's otherwise too close to tell if one is within that margin. Signs are counted likewise. A percentage is null where the mean size is within the margin. Agreement between methods doesn't show that they're right.", "quantities": [{"quantity": "the level above the valence band, in eV", "methods_and_checks": ["DFT, in supercells of 120 to 224 sites, with the screened hybrid HSE06, r²SCAN with 1/ε∞ of exact exchange (DD-r²SCAN), the middle-range hybrid HISS and plain r²SCAN. Each has its own band edges and its own curves, along the line between the two charges' minima. A small v is a vacancy. HSE06's levels passed their lab check, missing 55 measured ones, mostly in Si, Ge and GaN, by 0.13 eV on average (10% of the gap), while HISS's and r²SCAN's failed it. HSE06's differences within a host missed by 0.14 eV, nearly their own mean size, its only three in oxides were about 0.4 eV too shallow, and no gate oxide or silicon nitride was checked."], "members": [{"member": "Mg_Ga–v_As", "note": "Its own record has further notes.", "HSE06": 1.11, "DD-r²SCAN": 1.16, "HISS": 1.38, "r²SCAN": 0.93}, {"member": "Mg_Ga–v_Ga", "note": "-1 is never the stable charge. Its own record has further notes.", "DD-r²SCAN": 0.49, "HISS": 0.66}, {"member": "Mg_Ga–O_As", "note": "It's outside the gap in r²SCAN.", "HSE06": 1.25, "DD-r²SCAN": 1.27, "HISS": 1.51, "r²SCAN": 1.03}, {"member": "Mg_Ga–Si_As", "note": "Its own record has further notes.", "HSE06": 0.81, "HISS": 1.02, "r²SCAN": 0.64}, {"member": "Cu_Ga–Mg_Ga", "note": "Its own record has further notes.", "DD-r²SCAN": 0.43, "HISS": 0.41, "r²SCAN": 0.34}, {"member": "Mg_Ga–Zn_Ga", "note": "Its own record has further notes.", "HSE06": 0.27}, {"member": "Ga_As–Mg_Ga", "note": "Its own record has further notes. It's outside the gap in r²SCAN.", "HSE06": 1.32, "DD-r²SCAN": 1.23, "HISS": 1.5, "r²SCAN": 1.03}]}, {"quantity": "the mean of the two charges' relaxation energies, in eV", "methods_and_checks": ["DFT, in supercells of 120 to 224 sites, with the screened hybrid HSE06, r²SCAN with 1/ε∞ of exact exchange (DD-r²SCAN), the middle-range hybrid HISS and plain r²SCAN. Each has its own band edges and its own curves, along the line between the two charges' minima. A small v is a vacancy. These missed their lab check: 20 in HSE06, mostly in GaN, were too large by 0.17 eV on average (53% of their mean), as an offset and not a factor, though changes within a host were good to 28%."], "members": [{"member": "Mg_Ga–v_As", "note": "Its own record has further notes."}, {"member": "Mg_Ga–v_Ga", "note": "-1 is never the stable charge. Its own record has further notes. HSE06's, DD-r²SCAN's, HISS's and r²SCAN's rest on an extended curve.", "HISS": 0.34}, {"member": "Mg_Ga–O_As"}, {"member": "Mg_Ga–Si_As", "note": "Its own record has further notes."}, {"member": "Cu_Ga–Mg_Ga", "note": "Its own record has further notes."}, {"member": "Mg_Ga–Zn_Ga", "note": "Its own record has further notes. HISS's rests on an extended curve."}, {"member": "Ga_As–Mg_Ga", "note": "Its own record has further notes."}]}, {"quantity": "the classical barrier to capturing an electron, in eV, where the level is in the gap and the curves give one under 2.5", "methods_and_checks": ["DFT, in supercells of 120 to 224 sites, with the screened hybrid HSE06, r²SCAN with 1/ε∞ of exact exchange (DD-r²SCAN), the middle-range hybrid HISS and plain r²SCAN. Each has its own band edges and its own curves, along the line between the two charges' minima. A small v is a vacancy. These missed their lab check: half of 16 in HSE06 were 0.12 to 2.3 eV where the measured activation energy is under 0.09, so a high one doesn't show that the real capture is slow."], "members": [{"member": "Mg_Ga–v_As", "note": "Its own record has further notes.", "HISS": 0.03}, {"member": "Mg_Ga–v_Ga", "note": "-1 is never the stable charge. Its own record has further notes. HSE06's, DD-r²SCAN's, HISS's and r²SCAN's rest on an extended curve.", "HSE06": 0.29}, {"member": "Mg_Ga–O_As", "HSE06": 0.08}, {"member": "Mg_Ga–Si_As", "note": "Its own record has further notes.", "r²SCAN": 0.01}, {"member": "Cu_Ga–Mg_Ga", "note": "Its own record has further notes. HSE06's, DD-r²SCAN's and r²SCAN's rest on an extended curve."}, {"member": "Mg_Ga–Zn_Ga", "note": "Its own record has further notes. HSE06's is 1.6 to over 2.5, by where the extension begins. HISS's rests on an extended curve."}, {"member": "Ga_As–Mg_Ga", "note": "Its own record has further notes.", "DD-r²SCAN": 0.02, "HISS": 0.01}]}, {"quantity": "the classical barrier to capturing a hole, in eV, where the level is in the gap and the curves give one under 2.5", "methods_and_checks": ["DFT, in supercells of 120 to 224 sites, with the screened hybrid HSE06, r²SCAN with 1/ε∞ of exact exchange (DD-r²SCAN), the middle-range hybrid HISS and plain r²SCAN. Each has its own band edges and its own curves, along the line between the two charges' minima. A small v is a vacancy. These missed their lab check: half of 16 in HSE06 were 0.12 to 2.3 eV where the measured activation energy is under 0.09, so a high one doesn't show that the real capture is slow."], "members": [{"member": "Mg_Ga–v_As", "note": "Its own record has further notes. HSE06's is 1.1 to 1.9, by where the extension begins. r²SCAN's rests on an extended curve. In HSE06 the range of the hole's barrier includes an extension from a point at which two orbitals seem to mix, which tends to be too high."}, {"member": "Mg_Ga–v_Ga", "note": "-1 is never the stable charge. Its own record has further notes. HSE06's, DD-r²SCAN's, HISS's and r²SCAN's rest on an extended curve."}, {"member": "Mg_Ga–O_As", "note": "HSE06's, DD-r²SCAN's and HISS's rest on an extended curve."}, {"member": "Mg_Ga–Si_As", "note": "Its own record has further notes. HSE06's, DD-r²SCAN's, HISS's and r²SCAN's rest on an extended curve."}, {"member": "Cu_Ga–Mg_Ga", "note": "Its own record has further notes. HSE06's, DD-r²SCAN's, HISS's and r²SCAN's rest on an extended curve."}, {"member": "Mg_Ga–Zn_Ga", "note": "Its own record has further notes. HSE06's and HISS's rest on an extended curve."}, {"member": "Ga_As–Mg_Ga", "note": "Its own record has further notes. HSE06's is over 2.5."}]}]}